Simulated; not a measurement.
{"formula": "Ni4Rh3Cu", "space_group": "I4/mmm", "property": "optical response and colour of a metal", "method": {"name": "r²SCAN", "program": "dft", "known_error": "In our tests on 21 metals, its reflectance near 633 nm missed the measured one by 4 percentage points in the median, but by 19 to 28 in copper, TiN and AuAl₂, and in an earlier test by 38 in VN."}, "notes": ["The spectrum is that of independent particles, without local fields or spin–orbit coupling. The free electrons' damping isn't calculated, but taken as 0.1 eV. The transitions between bands are smeared by 0.1 eV, and their lifetimes, which would smooth peaks and dips, are left out.", "A reflectance is a flat surface's at normal incidence, and the colour is that of its mirror reflection in daylight. They and ε are means over polarisations. The film is free-standing and has that mean ε, and the sunlight is AM1.5G. The sphere is far smaller than the wavelength, and a value for a range is a mean over photon energy.", "These are the figures of the magnetic order that is given, and can change much with that order. The plasma energy and colour can be far off if the moments are false.", "The lowest plasmon is taken as the first energy at which ε₁ rises through zero with an ε₂ under 2, or under 5 if that zero is sharp.", "The remaining notes are on the crystal's structure and ground state.", "r²SCAN can give a metal moments that are too large, or that the real one lacks, and can choose the wrong order."], "caution": "The crystal's structure or ground state is in some doubt; see the notes after the results.", "structure": {"cell": {"a": 3.664, "c": 14.436}, "sites": [["Ni", "8g", 0, 0.5, 0.1239], ["Rh", "2a", 0, 0, 0], ["Rh", "4e", 0, 0, 0.2524], ["Cu", "2b", 0, 0, 0.5]], "relaxed_in": "r²SCAN", "starting_structure": "a calculated one from the Alexandria database"}, "values": {"unscreened_plasma_energy_of_free_electrons_eV": 4.99, "least_unscreened_plasma_energy_over_polarisations_eV": 3.99, "polarisation_of_plasmon_and_onset": "across c", "lowest_plasmon_eV": null, "interband_onset_eV": null, "reflectance_percent": {"450 nm": 70, "550 nm": 71, "633 nm": 72, "650 nm": 72}, "permittivity_at_633_nm": {"ε1": -17, "ε2": 27}, "interband_ε2": {"0.5 eV": 131, "0.75 eV": 112, "1 eV": 64, "1.25 eV": 51, "1.5 eV": 40, "2 eV": 26, "3 eV": 12, "5 eV": 4.5}, "plasmonic_quality_−ε1/ε2_at_633_nm": 0.64, "colour_CIELAB": {"L*": 88, "a*": 0, "b*": 1, "C*": 1}, "sunlight_absorbed_by_an_opaque_piece_percent": 25, "daylight_through_a_10_nm_film_percent": 15, "width_of_hyperbolic_range_eV": 0.0, "absorption_of_a_small_sphere_in_water_um2_per_um3": {"400 to 700 nm": 11, "700 to 1350 nm": 2.5}, "mean_interband_ε2_from_800_to_2500_nm": 76}, "ground_state": {"method": "r²SCAN", "program": "dft", "energy_above_hull_meV_per_atom": 41, "magnetic_order": "ferromagnetic"}, "notes_on_the_results": {"notes": ["The free electrons' plasma energy is 4.99 eV (5.4 across c and 4.0 along c). The plasmon is given for light polarised across c, where the crystal conducts best. That polarisation's ε₁ first rises through zero at 8.50 eV, but with an ε₂ of 2.3 that is too damped to count as a plasmon. With such a loss a zero counts only if its width is under a fifth of its energy, and this one's width is 3.86 eV. That polarisation has no plasmon up to 24 eV.", "For light polarised across c, the ε₂ of the transitions between bands is already over 1 at 0.3 eV, the lowest energy that is looked at, so no onset is given.", "The absorption of a small sphere of it in water has no strong, clear peak between 0.5 and 5 eV, but rises to 119 μm² per μm³ by 5 eV. The sphere's plasmon needs ε₁ near −3.5 and a small ε₂.", "The remaining notes are on the crystal's structure and ground state.", "The ground state leaves out spin–orbit coupling, which is strong on Rh, and can change or remove the moments, and with them the order and any gap."]}, "run_times": {"this_property": ["r²SCAN single point with independent-particle optics (8 atoms, 1,125 k-points, 142 bands, k·p interpolation between the k-points, spin-polarised): 5.8 min on 4 vCPUs (Intel Xeon)."]}}